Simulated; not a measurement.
{"material": "amorphous Sc₀.₆Zr₀.₄O₁.₇ on GaN", "family": "amorphous insulators on GaN and silicon carbide", "design": {"channel": "GaN", "host": "Sc", "guest": "Zr", "share": 0.4, "nitrogen": 0}, "what": "one periodic stack of amorphous Sc₀.₆Zr₀.₄O₁.₇ and GaN(0001), with two interfaces", "formula": "Ga120Sc24Zr16H18N120O77", "method": "Quenched from the melt with the learned potential PET-MAD, and partly relaxed in r²SCAN with the channel's inner planes held. The barriers use this stack's line-up, HSE06 edges for the channel, and dielectric-dependent PBE0 edges for the vibrating glass. The channel is two mirrored halves, whose backs are capped with hydrogen and face each other across a gap.", "check_against_measurements": {"summary": "Barriers for holes were compared with 18 photoemission values from three groups, mostly of simple oxides on GaN. A change of insulator within one group's values was 0.63 eV off, against 1.03 eV for predicting no change, but among the metal oxides alone it was hardly better than predicting no change. Barriers for electrons failed the same check (1.6 eV off, no better than no change), and oxynitrides, the interface's own dipole and the other properties are unchecked.", "properties": {"barrier for holes": {"bar": "missed, with an error in a change of 0.63 eV, where 0.5 was allowed and predicting no change gives 1.03", "least_change_taken_as_resolved": "0.65 eV"}}, "failed": {"barrier for electrons": "an error in a change of 1.63 eV, against a bar of 0.50 and 1.60 for predicting no change"}}, "known_limit": "Against 12 measured cases on GaN and SiC, ten of this method's conduction edges were within about 0.8 eV, as often high as low. MgO's was about 3 eV too low, and that of an oxide of Al and Ti 1.5 eV too high. So a change in the barrier for electrons between insulators was no better than predicting none.", "caveats": ["By our own rule, a cell is partly crystallised if its cations' strongest Bragg peak is over half a perfect crystal's. Glassy ones have 0.15 to 0.4 of it, and some lie between.", "The hybrid's gaps of these glasses can miss those of real films by about 2 eV either way. Silica's is 9.9 eV against a measured 8.9 (Afanas'ev and Stesmans, 2000), and MgO's barriers on GaN are 2.3 eV for holes and 0.1 for electrons, against a measured 1.2 and 2.8 (Supardan and colleagues, 2019)."], "quench_ps": 13.8, "partly_crystallised": false, "strongest_bragg_peak_of_the_cations": 0.308, "barriers_ev": {"electrons": 1.176, "holes": 1.306}, "r2scan_gap_at_one_k_point_ev": 2.385, "largest_force_left_ev_angstrom": 0.089, "structure_from_learned_potential": {"lattice_angstrom": [[9.567, 5.524, 0.0], [-9.567, 5.524, 0.0], [0.0, 0.0, 44.702]], "sites_fractional": [["Ga", 0.9975, 0.4953, 0.626], ["Ga", 0.1672, 0.8283, 0.6255], ["Ga", 0.0064, 0.9954, 0.6264], ["Ga", 0.1665, 0.3352, 0.6321], ["Ga", 0.3347, 0.664, 0.6254], ["Ga", 0.3366, 0.1622, 0.6309], ["Ga", 0.4992, 0.4962, 0.628], ["Ga", 0.6737, 0.8319, 0.6274], ["Ga", 0.4996, 0.9966, 0.6256], ["Ga", 0.6654, 0.3285, 0.6274], ["Ga", 0.832, 0.6617, 0.6295], ["Ga", 0.8373, 0.1593, 0.6273], ["N", 0.1664, 0.6612, 0.6123], ["N", 0.3333, 0.9977, 0.6126], ["N", 0.1718, 0.1698, 0.616], ["N", 0.3319, 0.4951, 0.6138], ["N", 0.5042, 0.8305, 0.6131], ["N", 0.4977, 0.3285, 0.6138], ["N", 0.6656, 0.6628, 0.6135], ["N", 0.8389, 0.9958, 0.6126], ["N", 0.671, 0.1633, 0.6137], ["N", 0.8316, 0.4955, 0.6132], ["N", 0.9987, 0.8255, 0.6127], ["N", 0.0014, 0.3292, 0.6137], ["Ga", 0.1666, 0.666, 0.5689], ["Ga", 0.3332, 0.0006, 0.5693], ["Ga", 0.1684, 0.1685, 0.571], ["Ga", 0.3327, 0.4983, 0.57], ["Ga", 0.501, 0.833, 0.5693], ["Ga", 0.4992, 0.3323, 0.5701], ["Ga", 0.6666, 0.666, 0.57], ["Ga", 0.8339, 0.9994, 0.5693], ["Ga", 0.6679, 0.1669, 0.5697], ["Ga", 0.8328, 0.4998, 0.5697], ["Ga", 0.999, 0.8317, 0.5694], ["Ga", 0.001, 0.3326, 0.57], ["N", 0.0, 0.5, 0.5552], ["N", 0.1667, 0.8333, 0.5552], ["N", 0.0, 0.0, 0.5552], ["N", 0.1667, 0.3333, 0.5552], ["N", 0.3333, 0.6667, 0.5552], ["N", 0.3333, 0.1667, 0.5552], ["N", 0.5, 0.5, 0.5552], ["N", 0.6667, 0.8333, 0.5552], ["N", 0.5, 0.0, 0.5552], ["N", 0.6667, 0.3333, 0.5552], ["N", 0.8333, 0.6667, 0.5552], ["N", 0.8333, 0.1667, 0.5552], ["Ga", 0.0, 0.5, 0.5115], ["Ga", 0.1667, 0.8333, 0.5115], ["Ga", 0.0, 0.0, 0.5115], ["Ga", 0.1667, 0.3333, 0.5115], ["Ga", 0.3333, 0.6667, 0.5115], ["Ga", 0.3333, 0.1667, 0.5115], ["Ga", 0.5, 0.5, 0.5115], ["Ga", 0.6667, 0.8333, 0.5115], ["Ga", 0.5, 0.0, 0.5115], ["Ga", 0.6667, 0.3333, 0.5115], ["Ga", 0.8333, 0.6667, 0.5115], ["Ga", 0.8333, 0.1667, 0.5115], ["N", 0.1667, 0.6667, 0.4971], ["N", 0.3333, 1.0, 0.4971], ["N", 0.1667, 0.1667, 0.4971], ["N", 0.3333, 0.5, 0.4971], ["N", 0.5, 0.8333, 0.4971], ["N", 0.5, 0.3333, 0.4971], ["N", 0.6667, 0.6667, 0.4971], ["N", 0.8333, 1.0, 0.4971], ["N", 0.6667, 0.1667, 0.4971], ["N", 0.8333, 0.5, 0.4971], ["N", 0.0, 0.8333, 0.4971], ["N", 1.0, 0.3333, 0.4971], ["Ga", 0.1667, 0.6667, 0.4534], ["Ga", 0.3333, 1.0, 0.4534], ["Ga", 0.1667, 0.1667, 0.4534], ["Ga", 0.3333, 0.5, 0.4534], ["Ga", 0.5, 0.8333, 0.4534], ["Ga", 0.5, 0.3333, 0.4534], ["Ga", 0.6667, 0.6667, 0.4534], ["Ga", 0.8333, 1.0, 0.4534], ["Ga", 0.6667, 0.1667, 0.4534], ["Ga", 0.8333, 0.5, 0.4534], ["Ga", 0.0, 0.8333, 0.4534], ["Ga", 1.0, 0.3333, 0.4534], ["N", 0.0, 0.5, 0.439], ["N", 0.1667, 0.8333, 0.439], ["N", 0.0, 0.0, 0.439], ["N", 0.1667, 0.3333, 0.439], ["N", 0.3333, 0.6667, 0.439], ["N", 0.3333, 0.1667, 0.439], ["N", 0.5, 0.5, 0.439], ["N", 0.6667, 0.8333, 0.439], ["N", 0.5, 0.0, 0.439], ["N", 0.6667, 0.3333, 0.439], ["N", 0.8333, 0.6667, 0.439], ["N", 0.8333, 0.1667, 0.439], ["Ga", 0.0, 0.5, 0.3953], ["Ga", 0.1667, 0.8333, 0.3953], ["Ga", 0.0, 0.0, 0.3953], ["Ga", 0.1667, 0.3333, 0.3953], ["Ga", 0.3333, 0.6667, 0.3953], ["Ga", 0.3333, 0.1667, 0.3953], ["Ga", 0.5, 0.5, 0.3953], ["Ga", 0.6667, 0.8333, 0.3953], ["Ga", 0.5, 0.0, 0.3953], ["Ga", 0.6667, 0.3333, 0.3953], ["Ga", 0.8333, 0.6667, 0.3953], ["Ga", 0.8333, 0.1667, 0.3953], ["N", 0.1667, 0.6667, 0.3809], ["N", 0.3333, 1.0, 0.3809], ["N", 0.1667, 0.1667, 0.3809], ["N", 0.3333, 0.5, 0.3809], ["N", 0.5, 0.8333, 0.3809], ["N", 0.5, 0.3333, 0.3809], ["N", 0.6667, 0.6667, 0.3809], ["N", 0.8333, 1.0, 0.3809], ["N", 0.6667, 0.1667, 0.3809], ["N", 0.8333, 0.5, 0.3809], ["N", 0.0, 0.8333, 0.3809], ["N", 1.0, 0.3333, 0.3809], ["H", 0.3333, 1.0, 0.3581], ["H", 0.1667, 0.1667, 0.3581], ["H", 0.3333, 0.5, 0.3581], ["H", 0.5, 0.8333, 0.3581], ["H", 0.6667, 0.6667, 0.3581], ["H", 0.6667, 0.1667, 0.3581], ["H", 0.8333, 0.5, 0.3581], ["H", 0.0, 0.8333, 0.3581], ["H", 1.0, 0.3333, 0.3581], ["Ga", 0.0102, 0.5087, 0.9988], ["Ga", 0.174, 0.8405, 0.0021], ["Ga", 0.0047, 0.0018, 0.9992], ["Ga", 0.1714, 0.3385, 0.0006], ["Ga", 0.3402, 0.6749, 0.9993], ["Ga", 0.3391, 0.173, 0.0005], ["Ga", 0.5052, 0.5048, 0.0005], ["Ga", 0.6724, 0.8371, 0.9993], ["Ga", 0.5088, 0.0086, 0.0004], ["Ga", 0.6717, 0.3387, 0.0026], ["Ga", 0.8381, 0.6689, 0.0007], ["Ga", 0.8447, 0.1795, 0.999], ["N", 0.1742, 0.6733, 0.0149], ["N", 0.3426, 0.0086, 0.0146], ["N", 0.1692, 0.1693, 0.0141], ["N", 0.3386, 0.5072, 0.0138], ["N", 0.5079, 0.8404, 0.014], ["N", 0.5035, 0.3376, 0.0154], ["N", 0.6707, 0.6713, 0.0146], ["N", 0.8394, 0.0076, 0.0124], ["N", 0.6756, 0.1723, 0.0148], ["N", 0.8421, 0.5044, 0.0145], ["N", 0.0041, 0.8365, 0.0149], ["N", 0.0076, 0.3417, 0.0146], ["Ga", 0.1675, 0.6669, 0.0581], ["Ga", 0.335, 0.0014, 0.0583], ["Ga", 0.1666, 0.1667, 0.0579], ["Ga", 0.3341, 0.5012, 0.0578], ["Ga", 0.501, 0.834, 0.0578], ["Ga", 0.5, 0.3338, 0.0586], ["Ga", 0.667, 0.6673, 0.0581], ["Ga", 0.8342, 0.0013, 0.0573], ["Ga", 0.6682, 0.167, 0.0582], ["Ga", 0.8354, 0.5011, 0.0581], ["Ga", 0.0002, 0.8337, 0.0583], ["Ga", 0.0008, 0.3345, 0.058], ["N", 0.0, 0.5, 0.0724], ["N", 0.1667, 0.8333, 0.0724], ["N", 0.0, 0.0, 0.0724], ["N", 0.1667, 0.3333, 0.0724], ["N", 0.3333, 0.6667, 0.0724], ["N", 0.3333, 0.1667, 0.0724], ["N", 0.5, 0.5, 0.0724], ["N", 0.6667, 0.8333, 0.0724], ["N", 0.5, 0.0, 0.0724], ["N", 0.6667, 0.3333, 0.0724], ["N", 0.8333, 0.6667, 0.0724], ["N", 0.8333, 0.1667, 0.0724], ["Ga", 0.0, 0.5, 0.1162], ["Ga", 0.1667, 0.8333, 0.1162], ["Ga", 0.0, 0.0, 0.1162], ["Ga", 0.1667, 0.3333, 0.1162], ["Ga", 0.3333, 0.6667, 0.1162], ["Ga", 0.3333, 0.1667, 0.1162], ["Ga", 0.5, 0.5, 0.1162], ["Ga", 0.6667, 0.8333, 0.1162], ["Ga", 0.5, 0.0, 0.1162], ["Ga", 0.6667, 0.3333, 0.1162], ["Ga", 0.8333, 0.6667, 0.1162], ["Ga", 0.8333, 0.1667, 0.1162], ["N", 0.1667, 0.6667, 0.1305], ["N", 0.3333, 1.0, 0.1305], ["N", 0.1667, 0.1667, 0.1305], ["N", 0.3333, 0.5, 0.1305], ["N", 0.5, 0.8333, 0.1305], ["N", 0.5, 0.3333, 0.1305], ["N", 0.6667, 0.6667, 0.1305], ["N", 0.8333, 1.0, 0.1305], ["N", 0.6667, 0.1667, 0.1305], ["N", 0.8333, 0.5, 0.1305], ["N", 0.0, 0.8333, 0.1305], ["N", 1.0, 0.3333, 0.1305], ["Ga", 0.1667, 0.6667, 0.1743], ["Ga", 0.3333, 1.0, 0.1743], ["Ga", 0.1667, 0.1667, 0.1743], ["Ga", 0.3333, 0.5, 0.1743], ["Ga", 0.5, 0.8333, 0.1743], ["Ga", 0.5, 0.3333, 0.1743], ["Ga", 0.6667, 0.6667, 0.1743], ["Ga", 0.8333, 1.0, 0.1743], ["Ga", 0.6667, 0.1667, 0.1743], ["Ga", 0.8333, 0.5, 0.1743], ["Ga", 0.0, 0.8333, 0.1743], ["Ga", 1.0, 0.3333, 0.1743], ["N", 0.0, 0.5, 0.1886], ["N", 0.1667, 0.8333, 0.1886], ["N", 0.0, 0.0, 0.1886], ["N", 0.1667, 0.3333, 0.1886], ["N", 0.3333, 0.6667, 0.1886], ["N", 0.3333, 0.1667, 0.1886], ["N", 0.5, 0.5, 0.1886], ["N", 0.6667, 0.8333, 0.1886], ["N", 0.5, 0.0, 0.1886], ["N", 0.6667, 0.3333, 0.1886], ["N", 0.8333, 0.6667, 0.1886], ["N", 0.8333, 0.1667, 0.1886], ["Ga", 0.0, 0.5, 0.2324], ["Ga", 0.1667, 0.8333, 0.2324], ["Ga", 0.0, 0.0, 0.2324], ["Ga", 0.1667, 0.3333, 0.2324], ["Ga", 0.3333, 0.6667, 0.2324], ["Ga", 0.3333, 0.1667, 0.2324], ["Ga", 0.5, 0.5, 0.2324], ["Ga", 0.6667, 0.8333, 0.2324], ["Ga", 0.5, 0.0, 0.2324], ["Ga", 0.6667, 0.3333, 0.2324], ["Ga", 0.8333, 0.6667, 0.2324], ["Ga", 0.8333, 0.1667, 0.2324], ["N", 0.1667, 0.6667, 0.2467], ["N", 0.3333, 1.0, 0.2467], ["N", 0.1667, 0.1667, 0.2467], ["N", 0.3333, 0.5, 0.2467], ["N", 0.5, 0.8333, 0.2467], ["N", 0.5, 0.3333, 0.2467], ["N", 0.6667, 0.6667, 0.2467], ["N", 0.8333, 1.0, 0.2467], ["N", 0.6667, 0.1667, 0.2467], ["N", 0.8333, 0.5, 0.2467], ["N", 0.0, 0.8333, 0.2467], ["N", 1.0, 0.3333, 0.2467], ["H", 0.3333, 1.0, 0.2695], ["H", 0.1667, 0.1667, 0.2695], ["H", 0.3333, 0.5, 0.2695], ["H", 0.5, 0.8333, 0.2695], ["H", 0.6667, 0.6667, 0.2695], ["H", 0.6667, 0.1667, 0.2695], ["H", 0.8333, 0.5, 0.2695], ["H", 0.0, 0.8333, 0.2695], ["H", 1.0, 0.3333, 0.2695], ["O", 0.7472, 0.6538, 0.9052], ["Zr", 0.1895, 0.9652, 0.6972], ["Zr", 0.3023, 0.6233, 0.8763], ["Zr", 0.7293, 0.6686, 0.7526], ["Sc", 0.0977, 0.1682, 0.752], ["O", 0.5003, 0.9871, 0.6668], ["O", 0.0054, 0.9994, 0.7848], ["O", 0.8428, 0.3865, 0.7896], ["O", 0.4127, 0.681, 0.8167], ["O", 0.2546, 0.443, 0.9053], ["O", 0.1656, 0.3676, 0.6743], ["Sc", 0.0378, 0.6448, 0.7549], ["O", 0.3878, 0.8099, 0.9022], ["O", 0.6643, 0.3346, 0.9616], ["Zr", 0.3519, 0.6395, 0.7714], ["Sc", 0.7343, 0.7319, 0.8667], ["Sc", 0.7306, 0.3581, 0.7503], ["O", 0.1374, 0.7691, 0.7213], ["O", 0.5598, 0.5494, 0.728], ["Zr", 0.8175, 0.0738, 0.8737], ["O", 0.2109, 0.4576, 0.845], ["O", 0.9996, 0.971, 0.9577], ["O", 0.7736, 0.8507, 0.7286], ["O", 0.8624, 0.9242, 0.894], ["O", 0.4985, 0.4815, 0.9594], ["Sc", 0.6549, 0.4857, 0.6911], ["O", 0.953, 0.5307, 0.8384], ["O", 0.6741, 0.8335, 0.957], ["O", 0.5427, 0.0308, 0.9587], ["O", 0.2756, 0.3285, 0.7324], ["O", 0.8634, 0.2196, 0.8347], ["Zr", 0.4398, 0.5132, 0.8298], ["O", 0.2426, 0.7508, 0.8536], ["Sc", 0.663, 0.9276, 0.7528], ["O", 0.97, 0.2481, 0.8952], ["O", 0.5526, 0.3104, 0.7246], ["O", 0.8302, 0.5662, 0.7338], ["O", 0.7361, 0.0338, 0.7908], ["O", 0.366, 0.0283, 0.7241], ["O", 0.3928, 0.4781, 0.785], ["Sc", 0.6698, 0.4898, 0.9345], ["O", 0.3196, 0.1749, 0.9588], ["Zr", 0.548, 0.1421, 0.6986], ["Sc", 0.1614, 0.2858, 0.8727], ["Sc", 0.3635, 0.1556, 0.8268], ["O", 0.0563, 0.4962, 0.7244], ["O", 0.5973, 0.1654, 0.7698], ["O", 0.8683, 0.2354, 0.9575], ["Zr", 0.7858, 0.5142, 0.8163], ["O", 0.1879, 0.1515, 0.9037], ["O", 0.8157, 0.657, 0.9601], ["Zr", 0.3336, 0.3406, 0.9337], ["Zr", 0.6996, 0.2033, 0.9351], ["O", 0.6158, 0.0072, 0.848], ["O", 0.3589, 0.3195, 0.8475], ["Sc", 0.5191, 0.8341, 0.6878], ["O", 0.7642, 0.2691, 0.714], ["O", 0.4864, 0.4849, 0.6697], ["O", 0.6367, 0.7526, 0.7795], ["O", 0.645, 0.5559, 0.8392], ["Sc", 0.8259, 0.8165, 0.9356], ["Zr", 0.6699, 0.1673, 0.8117], ["Sc", 0.0578, 0.3866, 0.9303], ["Zr", 0.4429, 0.3525, 0.7566], ["O", 0.4952, 0.394, 0.9064], ["O", 0.3377, 0.1742, 0.7813], ["O", 0.4311, 0.1235, 0.8722], ["O", 0.8002, 0.6342, 0.6691], ["O", 0.0019, 0.4916, 0.6678], ["O", 0.3389, 0.6713, 0.6675], ["O", 0.051, 0.5342, 0.958], ["Sc", 0.9279, 0.0951, 0.8108], ["O", 0.0692, 0.0118, 0.7227], ["O", 0.8931, 0.6839, 0.7866], ["O", 0.1837, 0.9912, 0.8382], ["O", 0.1537, 0.575, 0.7815], ["O", 0.6768, 0.0386, 0.908], ["O", 0.4434, 0.0298, 0.8159], ["Sc", 0.388, 0.9964, 0.7693], ["O", 0.7733, 0.9016, 0.839], ["O", 0.1076, 0.8499, 0.9025], ["O", 0.9386, 0.7708, 0.8487], ["O", 0.6309, 0.3118, 0.8317], ["Sc", 0.1937, 0.7141, 0.9363], ["O", 0.0223, 0.112, 0.8515], ["Zr", 0.05, 0.8697, 0.8053], ["O", 0.192, 0.861, 0.9611], ["Sc", 0.3448, 0.4778, 0.6985], ["O", 0.113, 0.5773, 0.9001], ["O", 0.3382, 0.1231, 0.6717], ["O", 0.1663, 0.8092, 0.6667], ["Sc", 0.4172, 0.9469, 0.8618], ["O", 0.6362, 0.311, 0.6683], ["Sc", 0.0307, 0.4144, 0.8118], ["Zr", 0.8885, 0.9913, 0.6952], ["O", 0.174, 0.3426, 0.9591], ["O", 0.1776, 0.8446, 0.7795], ["O", 0.3553, 0.7152, 0.9584], ["Sc", 0.1717, 0.003, 0.9367], ["O", 0.6391, 0.4634, 0.7783], ["O", 0.5033, 0.6575, 0.8672], ["O", 0.0213, 0.9753, 0.6674], ["O", 0.6012, 0.9873, 0.7173], ["Sc", 0.5307, 0.8679, 0.9359], ["Sc", 0.0576, 0.9692, 0.8743], ["Sc", 0.0536, 0.6831, 0.8699], ["O", 0.3615, 0.6526, 0.7228], ["Sc", 0.5653, 0.3229, 0.875], ["O", 0.6932, 0.8572, 0.6694], ["Sc", 0.6012, 0.854, 0.816], ["Zr", 0.1643, 0.6462, 0.6917], ["O", 0.8718, 0.1493, 0.6684], ["Zr", 0.9518, 0.3189, 0.6979], ["O", 0.4629, 0.8544, 0.7711], ["O", 0.9497, 0.1624, 0.7245], ["O", 0.7123, 0.345, 0.9044], ["O", 0.0532, 0.2667, 0.7879]]}, "structure_after_r2scan": {"lattice_angstrom": [[9.567, 5.524, 0.0], [-9.567, 5.524, 0.0], [0.0, 0.0, 44.702]], "sites_fractional": [["Ga", 0.9959, 0.494, 0.6263], ["Ga", 0.1657, 0.827, 0.6261], ["Ga", 0.003, 0.9944, 0.6265], ["Ga", 0.1636, 0.3337, 0.6319], ["Ga", 0.3314, 0.662, 0.6263], ["Ga", 0.3331, 0.1604, 0.6307], ["Ga", 0.4962, 0.4951, 0.6282], ["Ga", 0.6721, 0.8311, 0.6269], ["Ga", 0.4982, 0.9981, 0.6243], ["Ga", 0.6627, 0.3286, 0.6279], ["Ga", 0.8293, 0.6603, 0.6294], ["Ga", 0.8346, 0.1595, 0.6274], ["N", 0.1647, 0.6603, 0.6125], ["N", 0.3301, 0.9964, 0.6124], ["N", 0.1689, 0.1681, 0.6158], ["N", 0.3296, 0.4947, 0.6139], ["N", 0.5016, 0.8297, 0.6134], ["N", 0.4951, 0.3274, 0.6138], ["N", 0.6635, 0.6617, 0.6134], ["N", 0.8369, 0.9961, 0.6125], ["N", 0.6696, 0.1648, 0.6133], ["N", 0.8299, 0.4945, 0.6134], ["N", 0.9974, 0.8252, 0.6131], ["N", 0.9992, 0.3283, 0.6136], ["Ga", 0.1664, 0.6659, 0.5691], ["Ga", 0.3324, 0.0004, 0.5693], ["Ga", 0.1681, 0.1683, 0.571], ["Ga", 0.3325, 0.4984, 0.5702], ["Ga", 0.5004, 0.8324, 0.5695], ["Ga", 0.4988, 0.3323, 0.5702], ["Ga", 0.6663, 0.6657, 0.5699], ["Ga", 0.8339, 0.9997, 0.5692], ["Ga", 0.6681, 0.1676, 0.5696], ["Ga", 0.8327, 0.4996, 0.5699], ["Ga", 0.9989, 0.8316, 0.5697], ["Ga", 0.0008, 0.3327, 0.57], ["N", 0.0, 0.5, 0.5552], ["N", 0.1667, 0.8333, 0.5552], ["N", 0.0, 0.0, 0.5552], ["N", 0.1667, 0.3333, 0.5552], ["N", 0.3333, 0.6667, 0.5552], ["N", 0.3333, 0.1667, 0.5552], ["N", 0.5, 0.5, 0.5552], ["N", 0.6667, 0.8333, 0.5552], ["N", 0.5, 0.0, 0.5552], ["N", 0.6667, 0.3333, 0.5552], ["N", 0.8333, 0.6667, 0.5552], ["N", 0.8333, 0.1667, 0.5552], ["Ga", 0.0, 0.5, 0.5115], ["Ga", 0.1667, 0.8333, 0.5115], ["Ga", 0.0, 0.0, 0.5115], ["Ga", 0.1667, 0.3333, 0.5115], ["Ga", 0.3333, 0.6667, 0.5115], ["Ga", 0.3333, 0.1667, 0.5115], ["Ga", 0.5, 0.5, 0.5115], ["Ga", 0.6667, 0.8333, 0.5115], ["Ga", 0.5, 0.0, 0.5115], ["Ga", 0.6667, 0.3333, 0.5115], ["Ga", 0.8333, 0.6667, 0.5115], ["Ga", 0.8333, 0.1667, 0.5115], ["N", 0.1667, 0.6667, 0.4971], ["N", 0.3333, 1.0, 0.4971], ["N", 0.1667, 0.1667, 0.4971], ["N", 0.3333, 0.5, 0.4971], ["N", 0.5, 0.8333, 0.4971], ["N", 0.5, 0.3333, 0.4971], ["N", 0.6667, 0.6667, 0.4971], ["N", 0.8333, 1.0, 0.4971], ["N", 0.6667, 0.1667, 0.4971], ["N", 0.8333, 0.5, 0.4971], ["N", 0.0, 0.8333, 0.4971], ["N", 1.0, 0.3333, 0.4971], ["Ga", 0.1667, 0.6667, 0.4534], ["Ga", 0.3333, 1.0, 0.4534], ["Ga", 0.1667, 0.1667, 0.4534], ["Ga", 0.3333, 0.5, 0.4534], ["Ga", 0.5, 0.8333, 0.4534], ["Ga", 0.5, 0.3333, 0.4534], ["Ga", 0.6667, 0.6667, 0.4534], ["Ga", 0.8333, 1.0, 0.4534], ["Ga", 0.6667, 0.1667, 0.4534], ["Ga", 0.8333, 0.5, 0.4534], ["Ga", 0.0, 0.8333, 0.4534], ["Ga", 1.0, 0.3333, 0.4534], ["N", 0.0, 0.5, 0.439], ["N", 0.1667, 0.8333, 0.439], ["N", 0.0, 0.0, 0.439], ["N", 0.1667, 0.3333, 0.439], ["N", 0.3333, 0.6667, 0.439], ["N", 0.3333, 0.1667, 0.439], ["N", 0.5, 0.5, 0.439], ["N", 0.6667, 0.8333, 0.439], ["N", 0.5, 0.0, 0.439], ["N", 0.6667, 0.3333, 0.439], ["N", 0.8333, 0.6667, 0.439], ["N", 0.8333, 0.1667, 0.439], ["Ga", 0.0, 0.5, 0.3953], ["Ga", 0.1667, 0.8333, 0.3953], ["Ga", 0.0, 0.0, 0.3953], ["Ga", 0.1667, 0.3333, 0.3953], ["Ga", 0.3333, 0.6667, 0.3953], ["Ga", 0.3333, 0.1667, 0.3953], ["Ga", 0.5, 0.5, 0.3953], ["Ga", 0.6667, 0.8333, 0.3953], ["Ga", 0.5, 0.0, 0.3953], ["Ga", 0.6667, 0.3333, 0.3953], ["Ga", 0.8333, 0.6667, 0.3953], ["Ga", 0.8333, 0.1667, 0.3953], ["N", 0.1667, 0.6667, 0.3809], ["N", 0.3333, 1.0, 0.3809], ["N", 0.1667, 0.1667, 0.3809], ["N", 0.3333, 0.5, 0.3809], ["N", 0.5, 0.8333, 0.3809], ["N", 0.5, 0.3333, 0.3809], ["N", 0.6667, 0.6667, 0.3809], ["N", 0.8333, 1.0, 0.3809], ["N", 0.6667, 0.1667, 0.3809], ["N", 0.8333, 0.5, 0.3809], ["N", 0.0, 0.8333, 0.3809], ["N", 1.0, 0.3333, 0.3809], ["H", 0.3333, 1.0, 0.3581], ["H", 0.1667, 0.1667, 0.3581], ["H", 0.3333, 0.5, 0.3581], ["H", 0.5, 0.8333, 0.3581], ["H", 0.6667, 0.6667, 0.3581], ["H", 0.6667, 0.1667, 0.3581], ["H", 0.8333, 0.5, 0.3581], ["H", 0.0, 0.8333, 0.3581], ["H", 1.0, 0.3333, 0.3581], ["Ga", 0.0045, 0.5071, 0.9993], ["Ga", 0.1686, 0.8396, 0.0015], ["Ga", 0.9984, 0.9999, 0.9989], ["Ga", 0.1652, 0.3368, 0.0006], ["Ga", 0.3345, 0.6734, 0.9993], ["Ga", 0.3335, 0.1721, 0.9996], ["Ga", 0.4989, 0.5029, 0.0002], ["Ga", 0.6662, 0.8355, 0.9988], ["Ga", 0.5026, 0.0066, 0.0006], ["Ga", 0.6658, 0.3375, 0.0024], ["Ga", 0.8315, 0.667, 0.0002], ["Ga", 0.8384, 0.1783, 0.9989], ["N", 0.1693, 0.673, 0.0148], ["N", 0.3369, 0.0076, 0.0143], ["N", 0.164, 0.1677, 0.0139], ["N", 0.3329, 0.5054, 0.0138], ["N", 0.5026, 0.8389, 0.014], ["N", 0.4977, 0.3362, 0.0152], ["N", 0.6651, 0.67, 0.0144], ["N", 0.8337, 0.0061, 0.0123], ["N", 0.6701, 0.1711, 0.0147], ["N", 0.8365, 0.5033, 0.0144], ["N", 0.9985, 0.8347, 0.0145], ["N", 0.0019, 0.34, 0.0147], ["Ga", 0.1671, 0.6671, 0.0581], ["Ga", 0.3342, 0.0014, 0.0581], ["Ga", 0.1661, 0.1665, 0.0577], ["Ga", 0.3334, 0.501, 0.0577], ["Ga", 0.5005, 0.8338, 0.0577], ["Ga", 0.4991, 0.3335, 0.0584], ["Ga", 0.6663, 0.6671, 0.0579], ["Ga", 0.8334, 0.001, 0.0571], ["Ga", 0.6675, 0.167, 0.0582], ["Ga", 0.8346, 0.5009, 0.058], ["Ga", 0.9995, 0.8334, 0.058], ["Ga", 0.0001, 0.3343, 0.058], ["N", 0.0, 0.5, 0.0724], ["N", 0.1667, 0.8333, 0.0724], ["N", 0.0, 0.0, 0.0724], ["N", 0.1667, 0.3333, 0.0724], ["N", 0.3333, 0.6667, 0.0724], ["N", 0.3333, 0.1667, 0.0724], ["N", 0.5, 0.5, 0.0724], ["N", 0.6667, 0.8333, 0.0724], ["N", 0.5, 0.0, 0.0724], ["N", 0.6667, 0.3333, 0.0724], ["N", 0.8333, 0.6667, 0.0724], ["N", 0.8333, 0.1667, 0.0724], ["Ga", 0.0, 0.5, 0.1162], ["Ga", 0.1667, 0.8333, 0.1162], ["Ga", 0.0, 0.0, 0.1162], ["Ga", 0.1667, 0.3333, 0.1162], ["Ga", 0.3333, 0.6667, 0.1162], ["Ga", 0.3333, 0.1667, 0.1162], ["Ga", 0.5, 0.5, 0.1162], ["Ga", 0.6667, 0.8333, 0.1162], ["Ga", 0.5, 0.0, 0.1162], ["Ga", 0.6667, 0.3333, 0.1162], ["Ga", 0.8333, 0.6667, 0.1162], ["Ga", 0.8333, 0.1667, 0.1162], ["N", 0.1667, 0.6667, 0.1305], ["N", 0.3333, 1.0, 0.1305], ["N", 0.1667, 0.1667, 0.1305], ["N", 0.3333, 0.5, 0.1305], ["N", 0.5, 0.8333, 0.1305], ["N", 0.5, 0.3333, 0.1305], ["N", 0.6667, 0.6667, 0.1305], ["N", 0.8333, 1.0, 0.1305], ["N", 0.6667, 0.1667, 0.1305], ["N", 0.8333, 0.5, 0.1305], ["N", 0.0, 0.8333, 0.1305], ["N", 1.0, 0.3333, 0.1305], ["Ga", 0.1667, 0.6667, 0.1743], ["Ga", 0.3333, 1.0, 0.1743], ["Ga", 0.1667, 0.1667, 0.1743], ["Ga", 0.3333, 0.5, 0.1743], ["Ga", 0.5, 0.8333, 0.1743], ["Ga", 0.5, 0.3333, 0.1743], ["Ga", 0.6667, 0.6667, 0.1743], ["Ga", 0.8333, 1.0, 0.1743], ["Ga", 0.6667, 0.1667, 0.1743], ["Ga", 0.8333, 0.5, 0.1743], ["Ga", 0.0, 0.8333, 0.1743], ["Ga", 1.0, 0.3333, 0.1743], ["N", 0.0, 0.5, 0.1886], ["N", 0.1667, 0.8333, 0.1886], ["N", 0.0, 0.0, 0.1886], ["N", 0.1667, 0.3333, 0.1886], ["N", 0.3333, 0.6667, 0.1886], ["N", 0.3333, 0.1667, 0.1886], ["N", 0.5, 0.5, 0.1886], ["N", 0.6667, 0.8333, 0.1886], ["N", 0.5, 0.0, 0.1886], ["N", 0.6667, 0.3333, 0.1886], ["N", 0.8333, 0.6667, 0.1886], ["N", 0.8333, 0.1667, 0.1886], ["Ga", 0.0, 0.5, 0.2324], ["Ga", 0.1667, 0.8333, 0.2324], ["Ga", 0.0, 0.0, 0.2324], ["Ga", 0.1667, 0.3333, 0.2324], ["Ga", 0.3333, 0.6667, 0.2324], ["Ga", 0.3333, 0.1667, 0.2324], ["Ga", 0.5, 0.5, 0.2324], ["Ga", 0.6667, 0.8333, 0.2324], ["Ga", 0.5, 0.0, 0.2324], ["Ga", 0.6667, 0.3333, 0.2324], ["Ga", 0.8333, 0.6667, 0.2324], ["Ga", 0.8333, 0.1667, 0.2324], ["N", 0.1667, 0.6667, 0.2467], ["N", 0.3333, 1.0, 0.2467], ["N", 0.1667, 0.1667, 0.2467], ["N", 0.3333, 0.5, 0.2467], ["N", 0.5, 0.8333, 0.2467], ["N", 0.5, 0.3333, 0.2467], ["N", 0.6667, 0.6667, 0.2467], ["N", 0.8333, 1.0, 0.2467], ["N", 0.6667, 0.1667, 0.2467], ["N", 0.8333, 0.5, 0.2467], ["N", 0.0, 0.8333, 0.2467], ["N", 1.0, 0.3333, 0.2467], ["H", 0.3333, 1.0, 0.2695], ["H", 0.1667, 0.1667, 0.2695], ["H", 0.3333, 0.5, 0.2695], ["H", 0.5, 0.8333, 0.2695], ["H", 0.6667, 0.6667, 0.2695], ["H", 0.6667, 0.1667, 0.2695], ["H", 0.8333, 0.5, 0.2695], ["H", 0.0, 0.8333, 0.2695], ["H", 1.0, 0.3333, 0.2695], ["O", 0.7355, 0.6474, 0.9044], ["Zr", 0.1708, 0.9596, 0.6969], ["Zr", 0.2741, 0.6178, 0.875], ["Zr", 0.701, 0.6645, 0.7531], ["Sc", 0.0777, 0.1613, 0.753], ["O", 0.4989, 0.9946, 0.6653], ["O", 0.9768, 0.9915, 0.785], ["O", 0.8101, 0.375, 0.7906], ["O", 0.3802, 0.6732, 0.8176], ["O", 0.2333, 0.4389, 0.9048], ["O", 0.1604, 0.363, 0.6736], ["Sc", 0.009, 0.6408, 0.7545], ["O", 0.3637, 0.8029, 0.9024], ["O", 0.652, 0.3316, 0.9617], ["Zr", 0.3159, 0.6283, 0.772], ["Sc", 0.7089, 0.7265, 0.867], ["Sc", 0.7054, 0.3499, 0.7505], ["O", 0.1149, 0.7642, 0.7214], ["O", 0.533, 0.5453, 0.7282], ["Zr", 0.7922, 0.0689, 0.8736], ["O", 0.1774, 0.4494, 0.845], ["O", 0.9876, 0.9665, 0.9575], ["O", 0.7478, 0.8468, 0.7289], ["O", 0.8358, 0.9175, 0.894], ["O", 0.4834, 0.4766, 0.9592], ["Sc", 0.6483, 0.4872, 0.6917], ["O", 0.9189, 0.5217, 0.8395], ["O", 0.6623, 0.8304, 0.9565], ["O", 0.5292, 0.0245, 0.9589], ["O", 0.2529, 0.318, 0.7319], ["O", 0.8336, 0.2119, 0.8349], ["Zr", 0.4139, 0.5079, 0.8295], ["O", 0.2083, 0.7443, 0.8542], ["Sc", 0.6321, 0.9194, 0.7532], ["O", 0.9452, 0.2428, 0.8957], ["O", 0.5316, 0.3066, 0.7244], ["O", 0.7993, 0.5602, 0.7333], ["O", 0.7046, 0.0247, 0.7913], ["O", 0.344, 0.0245, 0.7242], ["O", 0.3636, 0.4715, 0.7849], ["Sc", 0.6525, 0.4843, 0.9343], ["O", 0.3082, 0.1729, 0.958], ["Zr", 0.5252, 0.1387, 0.6982], ["Sc", 0.1372, 0.2805, 0.8727], ["Sc", 0.3383, 0.1538, 0.8264], ["O", 0.0202, 0.4909, 0.7252], ["O", 0.5689, 0.1569, 0.7698], ["O", 0.8542, 0.2307, 0.9576], ["Zr", 0.7551, 0.506, 0.816], ["O", 0.1678, 0.1491, 0.9037], ["O", 0.8012, 0.6513, 0.9599], ["Zr", 0.3158, 0.3376, 0.9332], ["Zr", 0.6836, 0.1972, 0.9355], ["O", 0.5861, 0.9997, 0.8483], ["O", 0.3305, 0.3152, 0.8474], ["Sc", 0.5142, 0.8417, 0.6847], ["O", 0.7413, 0.26, 0.7148], ["O", 0.4807, 0.485, 0.6696], ["O", 0.6065, 0.7453, 0.78], ["O", 0.6198, 0.5563, 0.8378], ["Sc", 0.8149, 0.8122, 0.9351], ["Zr", 0.6405, 0.1599, 0.812], ["Sc", 0.0402, 0.3813, 0.9306], ["Zr", 0.4188, 0.3472, 0.7561], ["O", 0.4776, 0.3944, 0.9058], ["O", 0.3102, 0.17, 0.781], ["O", 0.4001, 0.1141, 0.873], ["O", 0.7951, 0.6323, 0.6689], ["O", 0.9986, 0.4879, 0.668], ["O", 0.3343, 0.6698, 0.6685], ["O", 0.0402, 0.5304, 0.9585], ["Sc", 0.8988, 0.0872, 0.8108], ["O", 0.0474, 0.0036, 0.7232], ["O", 0.8654, 0.6766, 0.7865], ["O", 0.1578, 0.9912, 0.8376], ["O", 0.1189, 0.5668, 0.7824], ["O", 0.6539, 0.0322, 0.908], ["O", 0.4142, 0.0231, 0.816], ["Sc", 0.3596, 0.9876, 0.7692], ["O", 0.7466, 0.8964, 0.8393], ["O", 0.0798, 0.8467, 0.9024], ["O", 0.9141, 0.7686, 0.8489], ["O", 0.5957, 0.3035, 0.8317], ["Sc", 0.1824, 0.709, 0.9365], ["O", 0.9947, 0.1074, 0.8517], ["Zr", 0.0229, 0.8631, 0.8057], ["O", 0.1821, 0.8588, 0.9604], ["Sc", 0.3322, 0.4728, 0.6981], ["O", 0.0894, 0.5713, 0.9005], ["O", 0.3283, 0.1183, 0.6717], ["O", 0.1659, 0.8083, 0.6673], ["Sc", 0.386, 0.9394, 0.8616], ["O", 0.6286, 0.3122, 0.6685], ["Sc", 0.9996, 0.4061, 0.8128], ["Zr", 0.8758, 0.9888, 0.6959], ["O", 0.1598, 0.339, 0.9593], ["O", 0.1494, 0.8392, 0.7793], ["O", 0.3446, 0.7106, 0.9586], ["Sc", 0.159, 0.0005, 0.9359], ["O", 0.6127, 0.4568, 0.7782], ["O", 0.4784, 0.6536, 0.8669], ["O", 0.0103, 0.9745, 0.6677], ["O", 0.5722, 0.9777, 0.7173], ["Sc", 0.5153, 0.862, 0.9352], ["Sc", 0.0324, 0.9647, 0.8741], ["Sc", 0.0193, 0.6722, 0.8716], ["O", 0.3093, 0.6256, 0.7243], ["Sc", 0.5399, 0.311, 0.8757], ["O", 0.688, 0.8582, 0.6686], ["Sc", 0.5725, 0.8455, 0.8172], ["Zr", 0.1535, 0.6411, 0.694], ["O", 0.8588, 0.1483, 0.6687], ["Zr", 0.9294, 0.3137, 0.699], ["O", 0.4294, 0.8425, 0.7703], ["O", 0.9342, 0.1602, 0.7246], ["O", 0.6877, 0.3335, 0.9045], ["O", 0.0242, 0.2594, 0.7883]]}, "definitions": "The barrier for holes is the channel's valence edge less the insulator's, and that for electrons is the insulator's conduction edge less the channel's. By our own rule, the glass's valence edge passes over one filled level for every 20 anions, which in oxides usually puts it 0.2 to 0.7 eV under the highest, and with nitrogen can put it further. Its conduction edge passes over up to as many empty levels that are spread over fewer than ten atoms.", "run_times": ["r²SCAN and HSE06 on the channel's crystal (4 atoms): 11 s on 16 vCPUs (Intel Xeon).", "melt, quench and vibrations of the glass with PET-MAD, 6 runs (108 atoms): 1,836 to 2,384 s each on 4 vCPUs (AMD EPYC).", "r²SCAN relaxation of the glass in the DFT code, 6 runs (108 atoms): 117 to 609 s each on 16 vCPUs (AMD EPYC, Intel Xeon).", "levels of the glass in the DFT code, once with HSE06 and twice with dielectric-dependent PBE0, 6 runs (108 atoms): 247 to 283 s each on 16 vCPUs (AMD EPYC).", "melt and quench of the insulator on the channel with PET-MAD, 10 runs (285 atoms): 759 to 3,774 s each on 16 vCPUs (AMD EPYC, Intel Xeon).", "r²SCAN relaxation of the stack in the DFT code, 10 runs (375 atoms): 328 to 643 s each on 16 vCPUs (AMD EPYC, Intel Xeon)."]}